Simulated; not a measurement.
{"material": "amorphous SiO₂/largely crystalline HfO₂ with an oxide layer of 75% Gd and 25% Ra", "family": "dipole layers between amorphous silica and largely crystalline hafnia", "design": {"dopant": "Gd", "codopant": "Ra", "share": 25}, "added_cations_1e14_per_cm2": {"Gd": 5.44, "Ra": 1.81}, "method": "Learned potentials made this structure. NEP89 quenched the two films, and PET-MAD relaxed them, and then, with every mass set to 25 u, melted the middle of the stack at 5000 K, held it at 3200 K for 4.5 ps, cooled it to 1400 K in 9 ps and then to 100 K, and relaxed it. r²SCAN in VASP at 420 eV (PAW, Γ point, dipole correction) then relaxed it for up to 12 steps, towards 0.12 eV/Å. Atoms tagged 0 stayed where the potentials put them, and those tagged 2 moved as one body. A threshold shift is the vacuum step of a blank, which is the same stack with a layer of HfO₂, less this stack's. The learned potential is poor for open 4f shells, so it melted Y in place of Gd, and only the DFT relaxation tells the two apart. There Gd is trivalent, with its 4f electrons held in the core, so their levels are left out of the gap. Our DFT code has no PAW file of Eu, Gd or Yb with 4f in the core, so VASP calculated these cells. The undoped ones are our DFT code's.", "check_against_measurements": "This method missed its check: for six elements, differences between mean shifts were 0.32 V off, where 0.25 was allowed and predicting no change gives 0.44. That supports a large change's direction, and not its size. The other quantities are unchecked. Measured with Gd alone, in other stacks: about −0.35 V from a cap of unknown dose, though +0.11 V without the gate's silicon overlayer (Caraveo-Frescas et al., Applied Physics Letters, 2012). No measured shift was compared for Ra.", "limits": "There is no silicon channel, gate metal or fixed charge, and the layer was put at the interface by hand. The potentials have no explicit long-range electrostatics. PET-MAD's energies favour large dipoles more than r²SCAN's do, so it probably exaggerates differences between layers. The slab's free faces can set its gap. The melt's height is fixed by an assumed volume for each oxide, which the added thickness mostly repeats.", "note": "This is one small glass. Its step scatters from glass to glass by 0.6 to 1.2 V, depending on the layer, so only the mean of many is a prediction. A state's shares are of its weight inside VASP's PAW spheres, and another division would give other shares.", "zero_of_the_shifts": "The blank only adds HfO₂ to HfO₂, which should shift nothing, yet its vacuum step lies 0.26 ± 0.05 V from that of the stack with no layer, for an unknown cause. So the zero of these shifts is unsure by about that much, and those from the blank were mostly more negative than the measured ones.", "threshold_shift_of_all_cells_V": {"mean": -0.665, "standard_error": 0.073, "cells": 128, "mean_from_the_stack_with_no_layer": -0.4}, "r2SCAN": {"vacuum_step_hafnia_less_silica_eV": -0.792, "slab_gap_eV": 4.154, "highest_filled_state_shares": {"Si": 0.0, "O": 0.9, "Hf": 0.06, "Gd": 0.03, "Ra": 0.01}, "lowest_empty_state_shares": {"Si": 0.01, "O": 0.19, "Hf": 0.61, "Gd": 0.17, "Ra": 0.02}, "threshold_shift_V": -0.455, "largest_force_left_eV_per_angstrom": 0.786, "dopants": {"Gd": {"effective_coordination_number": 5.45, "oxygen_bond_angstrom": 2.311, "share_of_its_oxygens_on_Si": 0.52, "share_of_its_oxygens_on_Hf": 0.52}, "Ra": {"effective_coordination_number": 5.94, "oxygen_bond_angstrom": 2.799, "share_of_its_oxygens_on_Si": 0.31, "share_of_its_oxygens_on_Hf": 0.62}}, "Si_O_Si_bridges": 42, "oxygens_on_one_Si": 12, "O_O_bonds": 0}, "structure_from_the_learned_potentials": {"cell_angstrom": [10.5, 10.5, 29.0], "elements": "Si O O O O O O Si O Si O O Si O Si Si O O O O O O O Si O Si Si Si O Si O O Si O Si O O O Si Si O O O O O O Si Si O O O O O O Si Si O O O O O Si Si O O O O Si O Si O Si Hf O O Hf O O Hf Hf Hf O O Hf O O Hf O O O O O O Hf Hf O O Hf O O O O O O O O Hf O O Hf O O Hf Hf O O Hf O O O O O O Hf O Hf O O O Hf O O O Hf Hf Hf Hf O O O O O Hf Hf O O O Gd O O O Gd O Gd O Ra Gd Ra Gd O O Gd O", "tags": "1110101010101110100110010101011000111110100101100001110011010011010000012111122211122211212122121112111211122212212212112221211112122121212122221111111111111111111", "positions_angstrom": [[6.511, 4.202, 11.579], [3.278, 9.982, 13.565], [1.841, 7.062, 11.471], [4.388, 4.452, 5.893], [0.204, 5.075, 10.618], [7.135, 4.186, 5.826], [3.514, 2.061, 9.407], [8.097, 5.47, 6.201], [0.288, 2.794, 11.987], [2.338, 1.19, 5.637], [6.478, 1.003, 9.669], [5.652, 2.505, 7.27], [5.526, 7.52, 9.436], [6.877, 6.642, 9.691], [0.328, 6.314, 11.674], [0.326, 8.301, 8.262], [8.059, 9.746, 11.118], [5.387, 7.601, 7.87], [7.51, 8.94, 6.804], [5.577, 10.388, 12.018], [6.525, 4.374, 16.033], [2.685, 3.723, 7.605], [7.8, 0.941, 7.394], [0.957, 3.59, 10.731], [9.202, 10.196, 5.248], [6.551, 10.206, 10.696], [0.176, 9.542, 5.58], [2.543, 3.554, 15.017], [9.549, 5.746, 5.5], [3.646, 2.725, 10.932], [1.744, 7.446, 15.153], [5.148, 8.707, 5.608], [6.307, 1.23, 8.042], [0.181, 9.492, 7.194], [2.71, 7.952, 10.341], [7.306, 3.653, 12.898], [9.675, 8.613, 9.349], [4.045, 7.077, 9.981], [7.3, 5.258, 8.943], [5.132, 10.328, 5.865], [9.275, 0.216, 16.811], [1.743, 5.409, 5.665], [5.978, 4.854, 8.107], [7.252, 7.571, 13.496], [0.517, 6.892, 7.472], [2.554, 3.963, 10.937], [5.897, 6.885, 13.213], [0.481, 6.482, 5.898], [0.49, 7.967, 5.112], [2.345, 2.781, 5.179], [3.814, 0.568, 5.319], [5.843, 8.972, 9.98], [1.743, 8.333, 9.122], [9.666, 7.445, 11.58], [2.765, 4.144, 6.035], [6.256, 7.944, 6.54], [7.459, 4.271, 10.246], [7.272, 7.524, 16.572], [8.501, 5.274, 7.776], [5.162, 3.296, 11.31], [6.557, 0.323, 5.202], [7.849, 10.387, 6.133], [4.226, 9.513, 12.372], [0.092, 9.893, 11.72], [1.267, 0.123, 5.007], [0.972, 2.693, 9.331], [5.297, 0.058, 7.49], [2.272, 2.344, 8.35], [1.971, 1.234, 7.22], [5.749, 4.013, 6.716], [7.004, 6.656, 5.921], [9.52, 8.988, 10.944], [9.992, 2.202, 23.557], [9.985, 0.281, 19.626], [4.383, 7.897, 16.906], [0.491, 5.895, 19.875], [1.95, 7.436, 20.38], [3.594, 3.951, 23.984], [2.151, 7.45, 22.462], [4.742, 5.7, 23.55], [0.062, 1.648, 16.304], [7.278, 0.557, 20.384], [7.194, 7.282, 20.26], [9.99, 5.702, 23.566], [5.992, 5.7, 21.965], [6.034, 0.449, 23.932], [0.826, 9.211, 19.849], [1.477, 3.906, 20.072], [8.842, 7.453, 23.993], [4.729, 7.69, 19.851], [8.845, 0.458, 23.992], [2.037, 8.996, 18.274], [8.843, 3.95, 23.988], [4.741, 9.197, 23.556], [8.396, 7.345, 18.345], [0.741, 9.195, 21.981], [7.042, 2.252, 18.16], [8.322, 4.019, 17.163], [9.939, 7.666, 19.828], [0.785, 3.953, 23.93], [9.35, 5.1, 15.751], [9.872, 7.846, 17.137], [7.075, 3.964, 20.377], [3.269, 9.198, 22.168], [9.614, 5.369, 18.47], [5.136, 6.157, 14.536], [3.299, 7.434, 18.534], [8.521, 2.203, 22.168], [0.785, 0.452, 23.93], [7.407, 7.452, 22.459], [7.506, 9.29, 18.523], [3.594, 7.45, 23.983], [9.992, 9.201, 23.568], [5.898, 5.54, 19.842], [8.52, 9.204, 22.181], [3.266, 5.7, 22.167], [8.358, 0.698, 18.489], [0.748, 2.201, 21.975], [7.1, 5.605, 18.186], [4.949, 0.388, 19.344], [0.74, 5.705, 21.979], [3.272, 2.199, 22.174], [6.035, 3.957, 23.931], [5.887, 2.174, 19.84], [3.594, 0.448, 23.987], [6.008, 9.29, 19.888], [1.903, 0.481, 20.344], [5.856, 5.621, 12.136], [3.226, 4.407, 13.808], [7.408, 0.453, 22.464], [4.52, 5.66, 18.164], [8.519, 5.703, 22.178], [6.034, 7.446, 23.926], [5.766, 6.356, 16.569], [7.405, 3.953, 22.459], [0.707, 1.985, 19.678], [4.74, 2.2, 23.563], [1.635, 2.015, 17.839], [5.994, 2.206, 21.98], [1.09, 2.875, 14.677], [0.784, 7.452, 23.94], [5.995, 9.196, 21.974], [2.156, 3.95, 22.458], [2.157, 0.449, 22.46], [9.629, 2.51, 18.252], [0.419, 5.718, 13.178], [3.226, 9.299, 11.081], [0.592, 6.216, 16.47], [2.229, 4.59, 16.226], [1.84, 5.954, 18.363], [8.979, 2.651, 15.6], [2.952, 3.956, 18.234], [3.18, 1.682, 12.036], [5.391, 3.772, 14.329], [4.571, 3.661, 19.697], [3.199, 10.232, 16.186], [2.754, 6.56, 13.637], [9.116, 8.784, 14.835], [9.601, 3.898, 13.83], [4.642, 7.907, 12.756], [0.79, 0.329, 14.983], [1.389, 0.796, 12.828], [3.79, 2.6, 15.487]]}, "structure_after_r2SCAN": {"cell_angstrom": [10.5, 10.5, 29.0], "elements": "Si O O O O O O Si O Si O O Si O Si Si O O O O O O O Si O Si Si Si O Si O O Si O Si O O O Si Si O O O O O O Si Si O O O O O O Si Si O O O O O Si Si O O O O Si O Si O Si Hf O O Hf O O Hf Hf Hf O O Hf O O Hf O O O O O O Hf Hf O O Hf O O O O O O O O Hf O O Hf O O Hf Hf O O Hf O O O O O O Hf O Hf O O O Hf O O O Hf Hf Hf Hf O O O O O Hf Hf O O O Gd O O O Gd O Gd O Ra Gd Ra Gd O O Gd O", "tags": "1110101010101110100110010101011000111110100101100001110011010011010000012111122211122211212122121112111211122212212212112221211112122121212122221111111111111111111", "positions_angstrom": [[6.522, 4.157, 11.466], [3.414, 10.007, 13.601], [1.832, 6.999, 11.421], [4.388, 4.452, 5.893], [0.184, 5.032, 10.532], [7.135, 4.186, 5.826], [3.513, 2.021, 9.367], [8.097, 5.47, 6.201], [0.283, 2.701, 11.856], [2.338, 1.19, 5.637], [6.481, 0.987, 9.664], [5.652, 2.505, 7.27], [5.516, 7.509, 9.433], [6.883, 6.649, 9.667], [0.336, 6.252, 11.611], [0.326, 8.301, 8.262], [8.055, 9.691, 11.064], [5.387, 7.601, 7.87], [7.51, 8.94, 6.804], [5.62, 10.318, 12.024], [6.604, 4.183, 15.802], [2.685, 3.723, 7.605], [7.8, 0.941, 7.394], [0.944, 3.553, 10.65], [9.202, 10.196, 5.248], [6.556, 10.178, 10.677], [0.176, 9.542, 5.58], [2.483, 3.45, 14.712], [9.549, 5.746, 5.5], [3.661, 2.714, 10.876], [1.6, 7.48, 14.986], [5.148, 8.707, 5.608], [6.307, 1.23, 8.042], [0.181, 9.492, 7.194], [2.698, 7.934, 10.341], [7.291, 3.55, 12.766], [9.642, 8.549, 9.317], [4.032, 7.068, 9.955], [7.311, 5.268, 8.926], [5.132, 10.328, 5.865], [9.101, 0.004, 16.42], [1.743, 5.409, 5.665], [5.978, 4.854, 8.107], [7.225, 7.516, 13.414], [0.517, 6.892, 7.472], [2.538, 3.924, 10.847], [5.894, 6.799, 13.099], [0.481, 6.482, 5.898], [0.49, 7.967, 5.112], [2.345, 2.781, 5.179], [3.814, 0.568, 5.319], [5.809, 8.974, 9.952], [1.735, 8.362, 9.126], [9.655, 7.368, 11.546], [2.765, 4.144, 6.035], [6.256, 7.944, 6.54], [7.52, 4.25, 10.177], [7.589, 7.164, 16.372], [8.501, 5.274, 7.776], [5.179, 3.287, 11.148], [6.557, 0.323, 5.202], [7.849, 10.387, 6.133], [4.262, 9.449, 12.382], [0.086, 9.792, 11.676], [1.267, 0.123, 5.007], [0.936, 2.673, 9.252], [5.297, 0.058, 7.49], [2.272, 2.344, 8.35], [1.971, 1.234, 7.22], [5.749, 4.013, 6.716], [7.004, 6.656, 5.921], [9.498, 8.912, 10.91], [9.907, 1.815, 23.164], [9.908, -0.078, 19.263], [4.614, 7.714, 16.765], [0.509, 5.493, 19.552], [1.896, 7.046, 19.983], [3.509, 3.564, 23.591], [2.066, 7.063, 22.069], [4.657, 5.312, 23.157], [0.004, 1.368, 16.039], [7.15, 0.202, 20.014], [7.127, 6.976, 19.94], [9.905, 5.314, 23.172], [5.907, 5.313, 21.572], [5.949, 0.062, 23.538], [0.656, 8.736, 19.326], [1.464, 3.525, 19.744], [8.757, 7.066, 23.599], [4.685, 7.26, 19.597], [8.76, 0.071, 23.599], [2.16, 8.653, 17.981], [8.758, 3.563, 23.594], [4.656, 8.81, 23.162], [8.398, 7.056, 18.303], [0.656, 8.808, 21.587], [6.958, 1.895, 17.816], [8.364, 3.794, 16.904], [9.868, 7.143, 19.787], [0.7, 3.566, 23.537], [9.359, 4.912, 15.517], [10.102, 7.871, 17.505], [6.989, 3.57, 20.003], [3.184, 8.811, 21.775], [9.619, 5.088, 18.127], [5.17, 5.974, 14.381], [3.322, 7.072, 18.215], [8.436, 1.816, 21.775], [0.7, 0.064, 23.537], [7.322, 7.065, 22.065], [7.441, 8.949, 18.238], [3.509, 7.062, 23.59], [9.908, 8.814, 23.174], [5.796, 5.126, 19.48], [8.435, 8.817, 21.788], [3.181, 5.313, 21.774], [8.282, 0.367, 18.151], [0.663, 1.814, 21.582], [7.112, 5.326, 17.972], [4.865, 0.038, 18.885], [0.655, 5.317, 21.585], [3.188, 1.812, 21.78], [5.95, 3.569, 23.537], [5.81, 1.809, 19.464], [3.509, 0.061, 23.593], [5.888, 8.946, 19.506], [1.791, 0.067, 19.95], [5.904, 5.594, 11.971], [3.299, 4.157, 13.502], [7.323, 0.066, 22.071], [4.539, 5.33, 17.737], [8.434, 5.316, 21.784], [5.949, 7.059, 23.533], [5.93, 6.184, 16.338], [7.32, 3.566, 22.065], [0.657, 1.592, 19.365], [4.656, 1.813, 23.17], [1.555, 1.677, 17.485], [5.91, 1.819, 21.587], [1.108, 2.619, 14.455], [0.699, 7.065, 23.547], [5.91, 8.809, 21.58], [2.071, 3.562, 22.064], [2.072, 0.062, 22.066], [9.56, 2.188, 18.0], [0.451, 5.602, 13.088], [3.201, 9.265, 11.126], [0.492, 6.158, 16.274], [2.138, 4.684, 15.693], [1.855, 5.599, 18.005], [8.983, 2.473, 15.345], [2.934, 3.633, 17.731], [3.267, 1.662, 11.985], [5.398, 3.549, 14.179], [4.518, 3.331, 19.284], [3.385, 10.178, 16.253], [2.748, 6.408, 13.646], [9.256, 8.617, 14.61], [9.556, 3.745, 13.606], [4.629, 7.826, 12.715], [0.763, 0.067, 14.796], [1.487, 0.641, 12.764], [3.66, 2.623, 15.51]]}, "run_times": ["melt and quench of 2 cells with the learned potential PET-MAD, 64 runs (163 atoms): 2,218 to 5,334 s each on 4 vCPUs (AMD EPYC, Intel Xeon).", "r²SCAN relaxation in VASP, 128 runs (163 atoms): 1,166 to 4,806 s each on 16 vCPUs (AMD EPYC, Intel Xeon).", "HSE06 single point in VASP, 4 runs (163 atoms): 1,309 to 2,585 s each on 16 vCPUs (AMD EPYC, Intel Xeon)."]}